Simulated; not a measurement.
{"formula": "Ti5Sn2As2", "space_group": "Cmce", "property": "Mössbauer parameters", "of": {"nucleus": "119Sn"}, "method": {"name": "r²SCAN", "program": "dft", "known_error": "In our tests its isomer shifts missed 27 measured ones by 0.12 mm/s on average, and its splittings were typically a quarter off, and too large for tin(II)."}, "notes": ["The parameters are for atoms at rest. Velocities are for the γ ray of 23.87 keV. The splitting has the sign of eQVzz, for the excited level's tabulated quadrupole moment Q of −132 mb (Stone, IAEA, INDC(NDS)-0833, 2021).", "The isomer shift is against CaSnO₃ or SnO₂, from the density at the nucleus by a straight line that is fitted to the measured shifts of 27 sites. How well it ranks similar crystals hasn't been tested.", "Spin–orbit coupling is left out, which can move the gradients at and beside Sn. In our tests it moved some heavy elements' by next to nothing, and Bi's in Bi₂Se₃ by over half.", "The remaining notes are on the crystal's structure and ground state.", "r²SCAN puts grey tin, the reference for Sn, about 0.1 eV per atom too far below white tin, the metal (against the real difference in Mehl et al., arXiv:2010.07168). So a metal's formation energy can be about 0.1 eV too high for each Sn atom, as our fit to measured intermetallics also finds, with a wide scatter. That changes its energy above the hull only where elemental Sn is a competing phase."], "values": {"sites": {"Sn": {"isomer_shift_mm_per_s": 1.89, "quadrupole_splitting_mm_per_s": -1.58, "Vzz_1e21_V_per_m2": 17.4, "asymmetry": 0.77, "Vzz_axis": "at 89° to its shortest bond (to Ti)"}}}, "structure": {"cell": {"a": 13.438, "b": 7.033, "c": 6.916}, "sites": [["Ti", "4a", 0, 0, 0], ["Ti", "16g", 0.1189, 0.1533, 0.3394], ["Sn", "8d", 0.2101, 0, 0], ["As", "8f", 0, 0.1422, 0.6405]], "relaxed_in": "r²SCAN", "starting_structure": "a calculated one from the Alexandria database"}, "ground_state": {"method": "r²SCAN", "program": "dft", "energy_above_hull_meV_per_atom": 80, "magnetic_order": "none"}, "notes_on_the_results": {"notes": ["By Löwdin's projections, Sn's valence shell holds 1.45 s and 3.18 p electrons, of which the p orbital along the axis of Vzz holds 0.95 electrons, and the two across it 1.11 each on average. These counts move charge from anions to cations, so they compare only between sites with like neighbours, and to about 0.03 electron. In our tests an imbalance of under 0.2 electron followed the gradient poorly. In a few test crystals an s electron was worth about +3.6 mm/s of shift, and a p electron −0.4."]}, "run_times": {"this_property": ["r²SCAN single point with electric field gradients, 2 runs (18 atoms): 22 s (300 k-points) and 29 s (640 k-points) on 16 vCPUs (Intel Xeon).", "r²SCAN single point (18 atoms, 300 k-points): 36 s on 16 vCPUs (Intel Xeon).", "Together these used 23 vCPU-minutes."]}}